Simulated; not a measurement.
{"formula": "ScCoNiZn", "space_group": "F-43m", "property": "plasma frequency and Fermi velocity", "method": {"name": "r²SCAN", "program": "The DFT code and BoltzTraP2 26.3.1", "known_error": "In our tests on 28 metals, its plasma frequencies missed the measured ones by 13% in the median and were mostly too high, most of all in the magnets Fe and FeSn, at 1.7 and 2.6 times the measured."}, "notes": ["BoltzTraP2 interpolated the bands from 189 irreducible k-points. The sums over the Fermi surface are at 300 K, without spin–orbit coupling, averaged over magnetic domains. The plasma frequency is Drude's, unscreened. All electrons are taken to have one mean free path λ, which isn't calculated. Correlations that make electrons heavier are left out.", "These are the figures of the magnetic order that is given, and can change much with that order.", "The remaining notes are on the crystal's structure and ground state.", "r²SCAN puts the magnetic metals Cr, Fe and Co too low in energy beside many of their compounds, so one that has been made can seem unstable, most of all where that element is among its competing phases.", "r²SCAN can give a metal moments that are too large, or that the real one lacks, and can choose the wrong order."], "caution": "The crystal's structure or ground state is in some doubt; see the notes after the results.", "structure": {"cell": {"a": 5.986}, "sites": [["Sc", "4a", 0, 0, 0], ["Co", "4c", 0.25, 0.25, 0.25], ["Ni", "4d", 0.75, 0.75, 0.75], ["Zn", "4b", 0.5, 0.5, 0.5]], "relaxed_in": "r²SCAN", "starting_structure": "a calculated one from the Open Quantum Materials Database"}, "values": {"plasma_frequency_eV": 3.69, "rms_fermi_velocity_1e5_m_per_s": 4.83, "resistivity_times_mean_free_path_1e-16_ohm_m2": 18.6}, "ground_state": {"method": "r²SCAN", "program": "dft", "energy_above_hull_meV_per_atom": 82, "magnetic_order": "antiferromagnetic"}, "notes_on_the_results": {"notes": ["On their own k-mesh, these sums have 0.30 states per eV and atom at the Fermi level.", "The remaining notes are on the crystal's structure and ground state.", "In its magnetic order, a distortion strains the crystal by up to 1.8%, which is averaged out in the structure that is given."]}, "run_times": {"this_property": ["r²SCAN single point with band energies, 3 runs (8 atoms, 2,048 k-points, spin-polarised): from 16 s (bands at 75 k-points) to 37 s (bands at 320 k-points) on 16 vCPUs (AMD EPYC), summing to 88 s.", "BoltzTraP2, band interpolation and Boltzmann transport, 2 runs (8 atoms, 12 bands): 7 s (75 irreducible k-points) and 8 s (189 irreducible k-points) on 4 vCPUs (AMD EPYC).", "Together these used 24 vCPU-minutes."]}}